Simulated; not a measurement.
{"material": "Mo(110) on Ta-ended TaN(10−11) (tungsten carbide structure)", "family": "metal films on conducting carbides and nitrides", "design": {"metal": "Mo(110)", "substrate": "theta-TaN(10-11):Ta"}, "interface": "Mo(110) on Ta-ended TaN(10−11) (tungsten carbide structure)", "metal_structure": "bcc", "model": "A clean film on a clean face, at 0 K. It is strained to a common cell with at least six of its atoms to a layer, and never to a smaller one or a multiple of that, even where the two lattices match, so it usually meets the face at many different sites. The work of adhesion is the work to part them, or twice the metal's surface energy if that is less. The contact angle follows from it by the Young–Dupré equation.", "method": "r²SCAN+rVV10 with PAW at 450 eV, in the DFT code. The learned potential PET-MAD searched for the face's reconstruction and the film's placing, and DFT relaxed the lowest that it found, with the ceramic's lower half held and the film's outer layers rigid. There is no dipole correction. Each material's crystal and surface energy, and an insulator's band edges, were calculated once beforehand, and aren't among this design's timed runs.", "check_against_measurements": {"summary": "The work of adhesion was compared with published wetting, mostly read at second hand (Samsonov 1980, Xiao 1996, Nicholas 1998, Frage 2002, and others). Nearly all is of liquid drops, whose works were divided by 0.78, the median ratio of the liquids' measured tensions to the calculated surface energies. Only six pairs on these crystals were scored, too few for a verdict. Changes between Ag, Cu, Co and Ni on TiN were 0.89 J/m² off, against 1.68 for predicting none. The one change of substrate was 2.7 J/m² off, against a single doubtful angle for Co on ZrN, so the least change is supported only for a change of metal. On TiN and TiC, Ag, Cu, Co and Sn came out 0.5 to 1.2 J/m² too high. Pairs that reacted in the laboratory or were disputed were left out, though some are allowed here, such as Co on TiC. The angle was not scored, and the height is unchecked. Those six are all on the rock salt structure. Two that were found later, Cu on Mo₂C and Ag on Ti₂SnC, were missed by 0.1 and 0.2 J/m². The second was calculated to wet fully, so its value is just twice silver's surface energy. The other structures are unchecked, as are films of Sb, Bi and compounds.", "properties": {"work of adhesion": {"bar": "missed, with an error in a change of 1.30 J/m² where at most 0.45 was allowed, on 4 independent changes where 8 were needed", "least_change_taken_as_resolved": "1.5 J/m²"}}}, "warnings": ["This face's ending names its highest atoms, or an ionic crystal's highest cation, which needn't make up its whole outer plane."], "work_of_adhesion_J_per_m2": 4.51, "work_to_part_J_per_m2": 4.51, "work_to_part_before_sides_relax_J_per_m2": 4.85, "work_to_part_by_PET_MAD_J_per_m2": 3.86, "given_back_as_sides_relax_J_per_m2": {"film": 0.22, "ceramic": 0.11}, "contact_angle_degrees": 70, "metal_surface_energy_J_per_m2": 3.37, "ceramic_surface_energy_mean_of_both_faces_J_per_m2": 3.71, "first_layer_above_highest_ceramic_atom_angstrom": 2.36, "first_layer_to_nearest_ceramic_atom": {"Mo–N": {"least_angstrom": 2.39, "mean_angstrom": 3.12, "film_atoms": 10, "film_atoms_near_the_least": 1, "near_means_within_angstrom": 0.35}, "Mo–Ta": {"least_angstrom": 2.63, "mean_angstrom": 2.78, "film_atoms": 10, "film_atoms_near_the_least": 10, "near_means_within_angstrom": 0.35}}, "in_the_top_angstrom_of_a_cell_of_the_bare_face": "1 Ta and 1 N", "area_angstrom2": 67.5, "film_principal_strains": [0.0308, -0.0632], "angle_as_laid_between_film_shortest_in_plane_bond_and_face_shortest_repeat_degrees": 33.2, "k_mesh": [3, 3, 1], "crystals": ["TaN is indexed in P-6m2, with a = 2.930 Å, c = 2.880 Å, as DFT relaxed it. It started from the Crystallography Open Database's entry 1538016, which PET-MAD relaxed first."], "structure_relaxed_by_PET_MAD": {"cell_angstrom": [[6.127, -5.474, 0.0], [3.134, 8.212, 0.0], [0.0, 0.0, 28.06]], "elements": ["N", "N", "N", "N", "N", "N", "Ta", "Ta", "Ta", "Ta", "Ta", "Ta", "N", "N", "N", "N", "N", "N", "Ta", "Ta", "Ta", "Ta", "Ta", "Ta", "N", "N", "N", "N", "N", "N", "Ta", "Ta", "Ta", "Ta", "Ta", "Ta", "N", "N", "N", "N", "N", "N", "Ta", "Ta", "Ta", "Ta", "Ta", "Ta", "N", "N", "N", "N", "N", "N", "Ta", "Ta", "Ta", "Ta", "Ta", "Ta", "Mo", "Mo", "Mo", "Mo", "Mo", "Mo", "Mo", "Mo", "Mo", "Mo", "Mo", "Mo", "Mo", "Mo", "Mo", "Mo", "Mo", "Mo", "Mo", "Mo", "Mo", "Mo", "Mo", "Mo", "Mo", "Mo", "Mo", "Mo", "Mo", "Mo", "Mo", "Mo", "Mo", "Mo", "Mo", "Mo", "Mo", "Mo", "Mo", "Mo"], "positions_angstrom": [[0.96, -0.37, 5.5], [2.005, 2.368, 5.5], [4.024, -3.107, 5.5], [3.049, 5.105, 5.5], [5.068, -0.37, 5.5], [6.113, 2.368, 5.5], [3.196, -1.223, 5.764], [4.241, 1.514, 5.764], [6.26, -3.96, 5.764], [5.286, 4.251, 5.764], [7.305, -1.223, 5.764], [8.35, 1.514, 5.764], [5.255, 5.832, 7.324], [3.166, 0.358, 7.324], [8.318, 3.095, 7.324], [4.21, 3.095, 7.324], [6.229, -2.38, 7.324], [7.274, 0.358, 7.324], [1.105, -0.423, 7.636], [2.15, 2.314, 7.636], [4.169, -3.16, 7.636], [3.194, 5.051, 7.636], [5.213, -0.423, 7.636], [6.258, 2.314, 7.636], [3.24, 6.603, 9.235], [1.15, 1.129, 9.235], [6.303, 3.866, 9.235], [2.195, 3.866, 9.235], [4.214, -1.608, 9.235], [5.259, 1.129, 9.235], [5.299, 5.812, 9.556], [3.214, 0.342, 9.548], [8.361, 3.079, 9.551], [4.252, 3.085, 9.56], [6.277, -2.391, 9.557], [7.324, 0.339, 9.561], [2.215, -0.857, 11.111], [3.262, 1.902, 11.125], [5.275, -3.582, 11.132], [4.291, 4.63, 11.163], [6.325, -0.849, 11.149], [7.373, 1.892, 11.119], [3.288, 6.586, 11.485], [1.203, 1.111, 11.448], [6.345, 3.855, 11.496], [2.232, 3.846, 11.515], [4.255, -1.632, 11.473], [5.301, 1.116, 11.464], [0.25, -0.083, 12.903], [1.282, 2.622, 12.959], [3.311, -2.821, 12.994], [2.297, 5.407, 13.146], [4.321, -0.088, 12.965], [5.385, 2.634, 12.969], [2.244, -0.864, 13.39], [3.308, 1.865, 13.411], [5.375, -3.616, 13.396], [4.342, 4.621, 13.47], [6.283, -0.806, 13.449], [7.398, 1.883, 13.393], [7.945, 2.844, 15.876], [10.238, 4.077, 15.764], [6.426, -1.441, 15.977], [8.51, 0.015, 15.496], [10.705, 1.367, 15.891], [12.968, 2.747, 15.74], [9.203, -2.657, 15.916], [11.313, -1.326, 15.995], [7.34, 5.544, 15.742], [5.832, 1.447, 15.78], [6.586, 3.472, 18.09], [8.749, 4.806, 18.083], [5.011, -0.629, 18.055], [7.191, 0.731, 18.029], [9.343, 2.068, 18.061], [11.513, 3.452, 18.047], [7.789, -2.017, 18.088], [9.925, -0.628, 18.095], [12.135, 0.741, 18.075], [10.549, -3.43, 18.089], [7.968, 2.77, 20.337], [10.133, 4.139, 20.337], [6.4, -1.335, 20.337], [8.566, 0.033, 20.337], [10.732, 1.402, 20.337], [12.897, 2.77, 20.337], [9.165, -2.704, 20.337], [11.33, -1.335, 20.337], [7.369, 5.508, 20.337], [5.802, 1.402, 20.337], [6.585, 3.455, 22.56], [8.751, 4.824, 22.56], [5.018, -0.651, 22.56], [7.184, 0.718, 22.56], [9.35, 2.086, 22.56], [11.515, 3.455, 22.56], [7.783, -2.02, 22.56], [9.948, -0.651, 22.56], [12.114, 0.718, 22.56], [10.547, -3.388, 22.56]]}, "structure_relaxed_by_DFT": {"cell_angstrom": [[6.127, -5.474, 0.0], [3.134, 8.212, 0.0], [0.0, 0.0, 28.06]], "elements": ["N", "N", "N", "N", "N", "N", "Ta", "Ta", "Ta", "Ta", "Ta", "Ta", "N", "N", "N", "N", "N", "N", "Ta", "Ta", "Ta", "Ta", "Ta", "Ta", "N", "N", "N", "N", "N", "N", "Ta", "Ta", "Ta", "Ta", "Ta", "Ta", "N", "N", "N", "N", "N", "N", "Ta", "Ta", "Ta", "Ta", "Ta", "Ta", "N", "N", "N", "N", "N", "N", "Ta", "Ta", "Ta", "Ta", "Ta", "Ta", "Mo", "Mo", "Mo", "Mo", "Mo", "Mo", "Mo", "Mo", "Mo", "Mo", "Mo", "Mo", "Mo", "Mo", "Mo", "Mo", "Mo", "Mo", "Mo", "Mo", "Mo", "Mo", "Mo", "Mo", "Mo", "Mo", "Mo", "Mo", "Mo", "Mo", "Mo", "Mo", "Mo", "Mo", "Mo", "Mo", "Mo", "Mo", "Mo", "Mo"], "positions_angstrom": [[0.96, -0.37, 5.5], [2.005, 2.368, 5.5], [4.024, -3.107, 5.5], [3.049, 5.105, 5.5], [5.068, -0.37, 5.5], [6.113, 2.368, 5.5], [3.196, -1.223, 5.764], [4.241, 1.514, 5.764], [6.26, -3.96, 5.764], [5.286, 4.251, 5.764], [7.305, -1.223, 5.764], [8.35, 1.514, 5.764], [5.255, 5.832, 7.324], [3.166, 0.358, 7.324], [8.318, 3.095, 7.324], [4.21, 3.095, 7.324], [6.229, -2.38, 7.324], [7.274, 0.358, 7.324], [1.105, -0.423, 7.636], [2.15, 2.314, 7.636], [4.169, -3.16, 7.636], [3.194, 5.051, 7.636], [5.213, -0.423, 7.636], [6.258, 2.314, 7.636], [3.24, 6.603, 9.235], [1.15, 1.129, 9.235], [6.303, 3.866, 9.235], [2.195, 3.866, 9.235], [4.214, -1.608, 9.235], [5.259, 1.129, 9.235], [5.297, 5.816, 9.553], [3.208, 0.344, 9.542], [8.359, 3.08, 9.548], [4.25, 3.086, 9.554], [6.275, -2.391, 9.549], [7.321, 0.341, 9.556], [2.213, -0.846, 11.109], [3.253, 1.9, 11.118], [5.28, -3.584, 11.125], [4.303, 4.631, 11.151], [6.322, -0.844, 11.134], [7.367, 1.9, 11.121], [3.286, 6.594, 11.475], [1.204, 1.112, 11.45], [6.353, 3.854, 11.483], [2.236, 3.846, 11.499], [4.264, -1.631, 11.464], [5.302, 1.121, 11.455], [0.251, -0.079, 12.918], [1.28, 2.629, 12.954], [3.324, -2.814, 13.0], [2.288, 5.412, 13.118], [4.314, -0.079, 12.959], [5.369, 2.646, 12.952], [2.252, -0.878, 13.373], [3.334, 1.882, 13.393], [5.376, -3.603, 13.394], [4.328, 4.645, 13.431], [6.298, -0.804, 13.406], [7.388, 1.885, 13.39], [7.96, 2.815, 15.887], [10.183, 4.086, 15.757], [6.359, -1.444, 15.953], [8.505, -0.031, 15.506], [10.649, 1.34, 15.866], [12.903, 2.748, 15.679], [9.162, -2.7, 15.913], [11.325, -1.395, 15.93], [7.276, 5.508, 15.682], [5.804, 1.396, 15.747], [6.572, 3.432, 18.059], [8.725, 4.781, 18.054], [4.991, -0.673, 18.025], [7.174, 0.689, 18.017], [9.335, 2.038, 18.051], [11.505, 3.418, 18.031], [7.77, -2.044, 18.063], [9.912, -0.671, 18.058], [12.11, 0.691, 18.018], [10.538, -3.455, 18.055], [7.95, 2.739, 20.297], [10.116, 4.107, 20.297], [6.383, -1.367, 20.297], [8.549, 0.001, 20.297], [10.714, 1.37, 20.297], [12.88, 2.739, 20.297], [9.147, -2.736, 20.297], [11.313, -1.367, 20.297], [7.352, 5.476, 20.297], [5.784, 1.37, 20.297], [6.568, 3.423, 22.52], [8.734, 4.792, 22.52], [5.001, -0.683, 22.52], [7.167, 0.686, 22.52], [9.332, 2.054, 22.52], [11.498, 3.423, 22.52], [7.765, -2.052, 22.52], [9.931, -0.683, 22.52], [12.097, 0.686, 22.52], [10.53, -3.42, 22.52]]}, "run_times": ["search of a film's placings with PET-MAD (100 atoms): 42 s on 16 vCPUs (AMD EPYC).", "r²SCAN+rVV10 relaxation of a slab, 5 runs (40 to 100 atoms): 19 to 135 s each on 16 vCPUs (AMD EPYC, Intel Xeon)."]}